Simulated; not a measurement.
{"reaction": "[FeF(H₂O)₅]⁺ + F⁻ ⇌ [FeF₂(H₂O)₄] + H₂O", "what": "Binding of F⁻, to give Fe(II) with 2 × fluoride, at a net charge of 0", "ligand": {"name": "fluoride", "as_a_neutral_molecule": "HF", "SMILES_without_its_movable_protons,_and_with_its_donors_numbered": "[F-:1]"}, "about": "An equilibrium in water at 25 °C and infinite dilution, of the sort that decides what wet etches, cleans and polishes dissolve and keep in solution. A complex here has one central atom, and is given in its lowest form found, with whatever number of bound waters that has. Ions and ligands are crossed to fill series, so many of these species would really precipitate, polymerise or react further, or form too slowly to be seen, and none of that is considered.", "series": ["Binding of F⁻, to give M(II) with 2 × fluoride, at a net charge of 0", "Binding of L, with a charge of −1, to give Fe(II) with 2 × L, at a net charge of 0", "Binding of F⁻, to give Fe(II) with n × fluoride, at a net charge of +2 − n"], "method": {"solvent": "There are two models of the water, both inside a continuum. The fuller one gives each solute 12 explicit outer waters, beyond any that are bound to its centre. The other has no outer waters. The continuum has no hydrogen bonds, and hydrates small or highly charged ions too weakly, so without outer waters a reaction that neutralises charge is often too favourable by many powers of ten.", "structures": "The learned potential OrbMol-v2, with a cheap continuum and corrections from DFT, searched the number of bound waters, the donors, the protons' places, the shape and the conformation. The lowest forms were then relaxed in B3LYP-D4 by PySCF, in C-PCM water with SMD's radii, with def2-SVP on H to F, def2-TZVP on heavier atoms (less the main groups' f functions), and diffuse functions on N, chalcogens and halogens. They were ranked by their free energy in ωB97M-V, the main method, less 8 kJ/mol for each bound water, which is our estimate of its gain from outer waters. The lowest was given outer waters, as were any close second and any likely form with one or two more bound waters, which may last only among outer ones. The lowest of those was then taken, by that method and the potential's vibrations, or by DFT's own where those were in doubt. It's used in every method. The model with no outer waters uses the form from which that cluster was begun, which needn't be its own lowest. Except under its clusters, a species is described below as it is with no outer waters.", "outer_waters": "The learned potential searched about 250 arrangements of the outer waters on that form, and B3LYP-D4 relaxed the whole of the likeliest cluster in which the solute keeps its protons and ligands. Its vibrations are from one-sided differences of DFT's forces, less the potential's estimate of their anharmonic error. A solute X has the chemical potential of X(H₂O)₁₂, less that of (H₂O)₁₂ at a twelfth of the liquid's concentration. One minimum so stands for the liquid's many arrangements. Bound waters may come off as it relaxes, which leaves more than 12 outer ones, and those further ones are subtracted at water's own chemical potential. The solute's conformation isn't searched again among the waters, so it may keep an inner hydrogen bond that they would really open. A free ligand, or an ion with only water's ligands, usually has the mean of two or three independent searches. Any CCSD(T) value with outer waters is ωB97M-V's, plus what CCSD(T) changes in the reaction without them, in which each proton is for this counted as H₃O⁺ less H₂O. There is none if a species has another form among the waters.", "free_energies": "All methods share the terms for nuclear motion: a rigid rotor with B3LYP-D4's unscaled harmonic vibrations, from differences of its forces, with Grimme's free-rotor entropy for modes under about 100 cm⁻¹. Small imaginary wavenumbers, which waters' nearly free turns often give, count as real. The terms include the spin's multiplicity and the symmetry number, which for a complex and its clusters is that of its donors on the nearest ideal polyhedron, halved if it's chiral and its ligand isn't. A linear complex has the whole molecule's, if that is larger. Other forms, conformers and orbital degeneracy aren't counted. Solutes are at 1 mol/L, and water is the pure liquid.", "energies": "Final energies are single points by PySCF, in the def2-TZVPD basis with density fitting, in SMD's continuum of water at 25 °C, with SMD18's radii for Br and I and at least 2 Å for each metal. Elements past Kr have def2's scalar-relativistic core potentials, and there is no other relativity, no spin–orbit coupling and no counterpoise correction. The second continuum is C-PCM, with 1.2 times the van der Waals radii (1.32 Å for H, and at least 2.4 Å for metals) and no surface tensions. The values in a vacuum are on the same structures. There most ions with two or more negative charges don't bind their last electrons, which only the basis holds in. Open shells are unrestricted. Several fillings of the centre's open shell were tried where its levels lie close.", "water": "With outer waters, a water molecule's chemical potential is the step from (H₂O)₁₂ to (H₂O)₁₃, by the means of about 16 searches of each. Without them, it's that of one molecule in the continuum, at 55.34 mol/L.", "properties": "Charges, spins and Wiberg's bond orders are of ωB97M-V's orbitals in SMD, in intrinsic atomic orbitals that are built on the free atoms' Hartree–Fock orbitals. The frontier levels are that calculation's too, where the lowest empty one is often a diffuse state, and the dipole is about the centre of mass.", "tests": "Of 464 species that were searched again with twice the starts, 13 came out over 14 kJ/mol lower with outer waters, which is 2.5 powers of ten in a constant, and 13 as much higher. The largest fall was 25 kJ/mol. Of 925 searches of outer waters on ions that had several, 1 ended over 25 kJ/mol above their middle one, or the lower of two. Such a stray is left out, but wouldn't be noticed in a complex with a ligand, which nearly always has only one. In 189 reactions with no outer waters, ωB97M-V/def2-QZVPPD was 2.9 kJ/mol from the main method on average (4.2% of their free energies' mean size). In 189 reactions with no outer waters, ωB97M-V by Psi4 was 0.9 kJ/mol from the main method on average (1.3% of their free energies' mean size).", "runs": "The runs below include those on rival forms, whose warnings needn't apply to the forms that are used."}, "results": [{"model": "with 12 outer waters", "equation": "[FeF(H₂O)₅]⁺ + F⁻ ⇌ [FeF₂(H₂O)₄] + H₂O", "known_error": "Against 553 binding constants that were measured, or follow from measured constants, ωB97M-V's values with 12 outer waters were 2.5 powers of ten off on average (50% of their mean size), with a mean error of +1.8. The other methods' average misses were: PBE0-D3(BJ) 3.3, r²SCAN-D4 2.9, CCSD(T) 2.5 (on 131). Between like-charged cases that differ only in the ion or the ligand, the 2741 changes were off by 67% of their measured mean size, and 92% of the 1754 of a power of ten or more had the right sign. Within one oxidation state, the 2708 changes were off by 67% of their measured mean size, and 92% of the 1736 of a power of ten or more had the right sign. The check of ωB97M-V, whose marks were 2 powers of ten, 50% and 85%, was missed. For the 270 with a ligand that we class, like this one, as binding by one donor, the mean error was +0.3, with a standard deviation of 1.9. For the 47 with this case's charges, the mean error was +0.0, with a standard deviation of 2.1. For the 8 with this ion, the mean error was +4.6, with a standard deviation of 3.8. For the 44 with this ligand, the mean error was +0.1, with a standard deviation of 1.5.", "scatter": "Independent searches of one solute's outer waters scatter by about 6 kJ/mol, which here is a standard deviation of about 1.5 in the value.", "log₁₀ K of binding": {"ωB97M-V": 0.4, "PBE0-D3(BJ)": 0.1, "r²SCAN-D4": 0.1}, "agreement": "The 3 methods agree in sign, and span 0.3. They share the structures and the model of the water, whose errors aren't in that spread."}, {"model": "with no outer waters", "equation": "[FeF(H₂O)₅]⁺ + F⁻ ⇌ [FeF₂(H₂O)₄] + H₂O", "known_error": "Against 553 binding constants that were measured, or follow from measured constants, ωB97M-V's values with no outer waters were 9.3 powers of ten off on average (185% of their mean size), with a mean error of +9.3. The other methods' average misses were: PBE0-D3(BJ) 10.0, r²SCAN-D4 10.1, LC-ωPBE-D3(BJ) 10.4, CCSD(T) 9.1 (on 188). Between like-charged cases that differ only in the ion or the ligand, the 2741 changes were off by 121% of their measured mean size, and 93% of the 1754 of a power of ten or more had the right sign. Within one oxidation state, the 2708 changes were off by 120% of their measured mean size, and 93% of the 1736 of a power of ten or more had the right sign. The check of ωB97M-V, whose marks were 2 powers of ten, 50% and 85%, was missed. For the 270 with a ligand that we class, like this one, as binding by one donor, the mean error was +6.9, with a standard deviation of 5.1. For the 47 with this case's charges, the mean error was +7.4, with a standard deviation of 4.2. For the 8 with this ion, the mean error was +8.9, with a standard deviation of 8.7. For the 44 with this ligand, the mean error was +14.4, with a standard deviation of 3.7.", "log₁₀ K of binding": {"ωB97M-V": 12.9, "PBE0-D3(BJ)": 12.6, "r²SCAN-D4": 14.0, "LC-ωPBE-D3(BJ)": 12.0}, "agreement": "The 4 methods agree in sign, and span 2.0, or 16% of ωB97M-V's value. They share the structures and the model of the water, whose errors aren't in that spread.", "in_another_continuum": {"ωB97M-V in C-PCM": 14.4}}], "free_energy's_parts_kJ_per_mol": {"ωB97M-V energy in a vacuum": -674.2, "ωB97M-V SMD solvation": 606.2, "B3LYP-D4 nuclear motion, with spin and symmetry": -5.4, "total with no outer waters": -73.4, "ωB97M-V change to the model with outer waters": 71.0, "total with 12 outer waters": -2.3}, "species": [{"species": "[FeF(H₂O)₅]⁺", "spin": "quintet", "spins_tried": ["quintet"], "ωB97M-V_⟨S²⟩": 6.006, "coordination_number": 6, "shape": "octahedral", "opposite_each_other": ["F and H₂O", "H₂O and H₂O", "H₂O and H₂O"], "bonds_to_the_centre": [{"donor": "F", "B3LYP-D4_lengths_Å": [1.92], "ωB97M-V_bond_orders": [0.3]}, {"donor": "H₂O", "B3LYP-D4_lengths_Å": [2.195, 2.198, 2.208, 2.209, 2.211], "ωB97M-V_bond_orders": [0.14, 0.14, 0.14, 0.14, 0.14]}], "ωB97M-V_charges_e": {"Fe": 1.43, "F": -0.82, "H₂O, on average": 0.08}, "ωB97M-V_spin_on_the_centre": 3.77, "most_positive_proton": {"on": "O", "ωB97M-V_charge_e": 0.43, "B3LYP-D4_bond_length_Å": 0.971}, "ωB97M-V_levels_eV": {"highest filled": -8.481, "lowest empty": 0.401}, "ωB97M-V_dipole_D": 17.17, "ωB97M-V_SMD_solvation_energy_kJ_per_mol": -459.4, "B3LYP-D4_zero_point_energy_kJ_per_mol": 319.1, "symmetry_number": 4, "searched": {"relaxations by the learned potential": 264, "constitutions ranked by DFT": 13, "forms that DFT began to relax": 7}, "other_forms": [{"form": "[FeF(H₂O)₄]⁺", "spin": "quintet", "shape": "trigonal bipyramidal", "donors": {"F": 1, "H₂O": 4}, "free_energy_above_it_with_no_outer_waters_kJ_per_mol": {"ωB97M-V": 11.4, "PBE0-D3(BJ)": 7.3, "r²SCAN-D4": 11.6, "LC-ωPBE-D3(BJ)": 5.7}}], "its_clusters_with_outer_waters": [{"hydrogen_bonds_given_to_the_outer_waters": 10, "hydrogen_bonds_taken_from_them": 6, "ωB97M-V_charge_on_them_e": 0.22, "B3LYP-D4_bonds_to_the_centre_Å": {"F": [2.03], "H₂O": [2.146, 2.147, 2.194, 2.203, 2.217]}, "ωB97M-V_chemical_potential_less_that_with_no_outer_waters_kJ_per_mol": -34.1}]}, {"species": "F⁻", "spin": "singlet", "ωB97M-V_most_negative_donor's_charge_e": -1.0, "ωB97M-V_levels_eV": {"highest filled": -10.196, "lowest empty": 3.901}, "ωB97M-V_dipole_D": 0.0, "ωB97M-V_SMD_solvation_energy_kJ_per_mol": -358.7, "B3LYP-D4_zero_point_energy_kJ_per_mol": 0.0, "symmetry_number": 1, "its_clusters_with_outer_waters": [{"hydrogen_bonds_given_to_the_outer_waters": 0, "hydrogen_bonds_taken_from_them": 5, "ωB97M-V_charge_on_them_e": -0.36, "ωB97M-V_chemical_potential_less_that_with_no_outer_waters_kJ_per_mol": -73.5}, {"hydrogen_bonds_given_to_the_outer_waters": 0, "hydrogen_bonds_taken_from_them": 4, "ωB97M-V_charge_on_them_e": -0.35, "ωB97M-V_chemical_potential_less_that_with_no_outer_waters_kJ_per_mol": -68.4}, {"hydrogen_bonds_given_to_the_outer_waters": 0, "hydrogen_bonds_taken_from_them": 4, "ωB97M-V_charge_on_them_e": -0.33, "ωB97M-V_chemical_potential_less_that_with_no_outer_waters_kJ_per_mol": -70.5}]}, {"species": "[FeF₂(H₂O)₄]", "spin": "quintet", "spins_tried": ["quintet"], "ωB97M-V_⟨S²⟩": 6.006, "coordination_number": 6, "shape": "octahedral", "opposite_each_other": ["F and F", "H₂O and H₂O", "H₂O and H₂O"], "bonds_to_the_centre": [{"donor": "F", "B3LYP-D4_lengths_Å": [1.942, 1.947], "ωB97M-V_bond_orders": [0.27, 0.27]}, {"donor": "H₂O", "B3LYP-D4_lengths_Å": [2.252, 2.254, 2.299, 2.302], "ωB97M-V_bond_orders": [0.12, 0.12, 0.11, 0.11]}], "ωB97M-V_charges_e": {"Fe": 1.42, "F, on average": -0.84, "H₂O, on average": 0.06}, "ωB97M-V_spin_on_the_centre": 3.77, "most_positive_proton": {"on": "O", "ωB97M-V_charge_e": 0.426, "B3LYP-D4_bond_length_Å": 0.971}, "ωB97M-V_levels_eV": {"highest filled": -7.978, "lowest empty": 0.596}, "ωB97M-V_dipole_D": 4.96, "ωB97M-V_SMD_solvation_energy_kJ_per_mol": -181.0, "B3LYP-D4_zero_point_energy_kJ_per_mol": 256.4, "symmetry_number": 8, "searched": {"relaxations by the learned potential": 264, "constitutions ranked by DFT": 15, "forms that DFT began to relax": 6}, "other_forms": [{"form": "[FeF₂(H₂O)₃]", "spin": "quintet", "shape": "square pyramidal", "donors": {"F": 2, "H₂O": 3}, "free_energy_above_it_with_no_outer_waters_kJ_per_mol": {"ωB97M-V": 2.8, "PBE0-D3(BJ)": -2.4, "r²SCAN-D4": 3.1, "LC-ωPBE-D3(BJ)": -3.6}}, {"form": "[FeF₂(H₂O)₂]", "spin": "quintet", "shape": "tetrahedral", "donors": {"F": 2, "H₂O": 2}, "free_energy_above_it_with_no_outer_waters_kJ_per_mol": {"ωB97M-V": 11.5, "PBE0-D3(BJ)": 2.2, "r²SCAN-D4": 11.9, "LC-ωPBE-D3(BJ)": -0.7}}], "B3LYP-D4_harmonic_wavenumbers_cm⁻¹": "23i 13i 60 76 77 81 87 106 118 128 142 150 158 196 213 243 244 344 349 355 360 403 428 439 457 459 469 1573 1575 1577 1580 3760 3761 3761 3762 3835 3836 3837 3838", "B3LYP-D4_atoms_Å": "Fe 0.000 0.000 0.000; F 1.736 0.837 -0.273; F -1.643 -1.004 0.253; O -0.524 1.415 1.672; O 0.990 -1.375 1.553; O 0.493 -1.387 -1.770; O -1.004 1.401 -1.452; H 0.071 1.359 2.436; H -0.527 2.355 1.429; H 1.957 -1.312 1.504; H 0.798 -2.315 1.406; H 1.444 -1.390 -1.962; H 0.274 -2.317 -1.599; H -0.824 2.343 -1.299; H -0.755 1.248 -2.377", "its_clusters_with_outer_waters": [{"hydrogen_bonds_given_to_the_outer_waters": 8, "hydrogen_bonds_taken_from_them": 6, "ωB97M-V_charge_on_them_e": 0.08, "B3LYP-D4_bonds_to_the_centre_Å": {"F": [2.01, 2.065], "H₂O": [2.184, 2.187, 2.223, 2.24]}, "ωB97M-V_chemical_potential_less_that_with_no_outer_waters_kJ_per_mol": -42.9}], "the_first_cluster's_B3LYP-D4_atoms_Å": "Fe 0.000 0.000 0.000; F 2.046 0.274 -0.009; F -1.989 -0.292 0.003; O -0.206 1.441 1.632; O 0.409 -1.739 1.258; O 0.090 -1.396 -1.749; O -0.157 1.686 -1.439; H 0.275 1.242 2.469; H 0.099 2.327 1.335; H 0.165 -1.780 2.211; H 0.073 -2.559 0.836; H 1.006 -1.423 -2.098; H -0.121 -2.300 -1.430; H -0.084 2.541 -0.962; H -0.950 1.749 -2.036; O 2.040 1.844 -3.191; H 2.423 0.949 -3.091; H 1.223 1.797 -2.646; O 1.185 0.662 3.861; H 2.034 0.444 3.389; H 1.415 1.265 4.584; O -0.760 -3.660 -0.339; H -1.649 -3.445 0.052; H -0.696 -4.625 -0.379; O 3.014 2.703 -0.614; H 2.726 1.813 -0.304; H 2.855 2.639 -1.578; O 3.294 0.044 2.312; H 3.579 -0.875 2.424; H 2.849 0.074 1.428; O -3.359 -0.497 -2.222; H -4.298 -0.441 -1.991; H -2.873 -0.444 -1.358; O 2.742 -0.785 -2.326; H 3.533 -1.343 -2.335; H 2.662 -0.434 -1.405; O 0.645 3.695 0.284; H 1.573 3.509 -0.015; H 0.564 4.656 0.374; O -0.158 -1.682 3.952; H 0.301 -0.813 4.075; H 0.354 -2.325 4.465; O -2.992 -2.628 0.773; H -2.935 -2.630 1.757; H -2.664 -1.732 0.516; O -2.265 1.813 -3.123; H -2.736 0.970 -2.896; H -1.957 1.698 -4.034; O -2.802 -2.419 3.547; H -2.929 -3.234 4.056; H -1.880 -2.135 3.749"}], "run_times": ["a search by a learned potential (OrbMol-v2, with a cheap continuum), with single points by B3LYP-D4 in C-PCM water in PySCF, 3 runs (3 to 20 atoms): 18 to 169 s each on 8 vCPUs (AMD EPYC).", "relaxation of the likeliest forms by B3LYP-D4 in C-PCM water, in PySCF, 3 runs (14 to 20 atoms): 170 to 974 s each on 8 vCPUs (AMD EPYC).", "a search by a learned potential (OrbMol-v2, with a cheap continuum), with single points and forces by B3LYP-D4 in C-PCM water in PySCF, 2 runs (15 to 20 atoms): 255 to 293 s each on 8 vCPUs (AMD EPYC).", "relaxation of the likeliest forms by B3LYP-D4 in C-PCM water, in PySCF (3 atoms): 17 s on 4 vCPUs (AMD EPYC).", "vibrations by B3LYP-D4 in C-PCM water, in PySCF, 2 runs (3 to 9 atoms): 5 to 158 s each on 4 vCPUs (AMD EPYC, Intel Xeon).", "def2-TZVPD single points in PySCF, in four functionals in SMD water, and in ωB97M-V also in C-PCM and a vacuum, 9 runs (1 to 17 atoms): 8 to 411 s each on 4 vCPUs (AMD EPYC, Intel Xeon).", "vibrations by B3LYP-D4 in C-PCM water, in PySCF, 4 runs (12 to 17 atoms): 89 to 274 s each on 16 vCPUs (AMD EPYC).", "a search of outer waters by a learned potential (OrbMol-v2, with a cheap continuum), 5 runs (37 to 53 atoms): 409 to 627 s each on 32 vCPUs (AMD EPYC, Intel Xeon).", "relaxation with outer waters by B3LYP-D4 in C-PCM water, in PySCF, 5 runs (37 to 53 atoms): 219 to 1,251 s each on 16 vCPUs (AMD EPYC).", "vibrations with outer waters by B3LYP-D4 in C-PCM water, in PySCF, 9 runs (37 to 53 atoms): 590 to 1,801 s each on 32 vCPUs (AMD EPYC, Intel Xeon).", "def2-TZVPD single points in PySCF, in three functionals in SMD water, 2 runs (51 to 53 atoms): 1,160 to 1,525 s each on 16 vCPUs (AMD EPYC, Intel Xeon).", "single point by B3LYP-D4 in C-PCM water, in PySCF (1 atoms): 10 s on 4 vCPUs (AMD EPYC).", "def2-TZVPD single points in PySCF, in three functionals in SMD water, 3 runs (37 atoms): 510 to 528 s each on 8 vCPUs (AMD EPYC)."]}